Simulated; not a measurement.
{"formula": "Mg14FeBi", "space_group": "P-6m2", "property": "magnetic ground state among collinear orders", "method": {"name": "r²SCAN", "program": "dft", "known_error": "On metals of V to Ni other than oxides and halides in our tests, it told rightly whether a magnet has a net moment or is an antiferromagnet in 82 of 96, made strong magnets' net moments 14% too large on average, and gave moments to 13 of 22 that have no magnetic order. Its competing phases and elements may have used any of our builds. Put on one zero, their energies agreed within 0.13 meV per atom in nine of ten, but about one magnetic run in fifty ended in another state."}, "notes": ["The moments are spins alone, and a site's is that within a sphere whose radius is about 0.4 of its atom's shortest bond.", "The values with spin–orbit coupling rest on a further run, with no atom moved and the spins started along c. All the others leave it out.", "Moments that are too large can reverse the polarisation's sign, as they do in iron.", "r²SCAN puts the magnetic metals Cr, Fe and Co too low in energy beside many of their compounds, so one that has been made can seem unstable, most of all where that element is among its competing phases.", "In our tests r²SCAN made most magnetic metals' net moments too large, a few by over half. A weak moment can be several times too large, and even a large one may not be real."], "caution": "Some of these results are doubtful; see the notes after them.", "values": {"magnetic_order": "ferromagnetic", "kind_of_order_is_decided_in_this_method": false, "net_moment_μB_per_formula_unit": 2.92, "magnetisation_T": 0.096, "site_moments_μB": {"Fe": 3.16}, "spin_polarisation_at_fermi_level_percent": -8, "with_spin_orbit": {"sizes_of_spin_moments_μB": {"Fe": 3.13}, "net_spin_moment_μB_per_formula_unit": 2.63}, "without_it_on_the_same_k_points": {"sizes_of_spin_moments_μB": {"Fe": 3.14}, "net_spin_moment_μB_per_formula_unit": 2.65}, "list_of_orders_from_another_structure_or_filling": [{"order": "spins opposed in 2/3 of the Fe–Fe pairs at 6.31 Å and none at 10.20 Å", "energy_meV_per_magnetic_atom": -32}, {"order": "spins opposed in none of the Fe–Fe pairs at 6.31 Å and all at 10.20 Å", "energy_meV_per_magnetic_atom": -16.6}, {"order": "spins opposed in 2/3 of the Fe–Fe pairs at 6.31 Å and all at 10.20 Å", "energy_meV_per_magnetic_atom": -11.5}, {"order": "parallel spins", "energy_meV_per_magnetic_atom": 0}]}, "structure": {"cell": {"a": 6.312, "c": 10.237}, "sites": [["Mg", "2g", 0, 0, 0.2508], ["Mg", "3j", 0.8348, 0.1652, 0], ["Mg", "3k", 0.833, 0.167, 0.5], ["Mg", "6n", 0.4988, 0.5012, 0.2385], ["Fe", "1c", "1/3", "2/3", 0], ["Bi", "1d", "1/3", "2/3", 0.5]], "relaxed_in": "r²SCAN", "starting_structure": "a calculated one from the Alexandria database"}, "ground_state": {"method": "r²SCAN", "program": "dft", "energy_above_hull_meV_per_atom": 106}, "notes_on_the_results": {"notes": ["By their coarse meshes of k-points, the list's energies can be several meV off.", "The polarisation is averaged over about 0.1 eV, and is negative since it favours the minority spin.", "The magnetic order is undecided, since an order that lay near or below parallel spins in rougher runs has no final run on this structure. The values are for the lowest that has one.", "This is the lowest state found from five collinear starts. The list's distances and energies, per Fe, are from rougher runs with fewer k-points, on the structure to which parallel spins first relaxed. With the two compared states relaxed and with the full k-points, the best other state lies 32 meV per Fe higher. The list leaves out the state without moments, which lies at +1335.", "Parallel spins gain 38 meV per Fe by a distortion that changes the crystal's symmetry, to which an opposed order led.", "A distortion to a lower symmetry strains the crystal by up to 0.3% and shifts atoms by up to 0.02 Å, which is averaged out in the structure that is given.", "Another order, which lay 16.6 meV per Fe below parallel spins in the rougher runs, has no final run on this state's structure. So their lead may be smaller.", "The list is from before parallel spins gained 38 meV per Fe, so its differences hold much of that gain, and aren't couplings of the spins."]}}